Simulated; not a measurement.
{"formula": "Na2PbInCl5", "space_group": "Cmc2_1", "property": "orbital make-up of the electronic states", "method": {"name": "r²SCAN+rVV10, with Löwdin's projections of the states", "program": "our DFT code", "known_error": "In our tests on 61 crystals, our DFT code and VASP agreed within 0.05 eV on a centre and 1 point on a share nine times in ten, but another choice of orbitals often changes a share by 10 to 60% of itself, and typically moves a centre by 0.1 eV, or by 0.3 for an early metal's d and 0.7 for a metal's p."}, "notes": ["Our DFT code projects the states on free atoms' orbitals, made orthogonal by Löwdin's method, and our own script averages over energy, so counts and shares are approximate.", "A shell's centre is the mean energy of the middle 80% of its filled states, over all its element's atoms, and its marks are the means around their 10% and 90% points. Its count includes its share of the bonds, so a formally empty shell has one too.", "Energies are from the valence-band top, and states are counted down to −17 eV. A shell may have gaps between its marks, so its centre is a mean and needn't be a level. Weight in a distant band can pull a mark far out, and the centre too.", "The shares of the highest filled and the lowest empty state are means over any states that are degenerate with them. Those within 0.3 eV can differ, since a flatter band nearby can outweigh that state.", "The rest of the states lies in shells that aren't named, such as most elements' outer s, or in no orbital, as between the atoms. Most metals' empty p shells aren't projected on, so their neighbours' counts and shares take in part of that weight.", "These states are calculated without spin–orbit coupling, which would split In 5p and Pb 6p.", "The remaining notes are on the crystal's structure and ground state.", "Without spin–orbit coupling, the gap in r²SCAN+rVV10 of a halide of Tl or Pb is typically about 10% too narrow."], "values": {"filled_shells": {"Pb 6s": {"electrons_per_atom": 2.0, "centre_eV": -6.53, "lower_mark_eV": -8.2, "upper_mark_eV": -1.0}, "Pb 6p": {"electrons_per_atom": 1.3, "centre_eV": null, "lower_mark_eV": null, "upper_mark_eV": -2.7}, "In 5s": {"electrons_per_atom": 1.9, "centre_eV": -2.06, "lower_mark_eV": -4.5, "upper_mark_eV": -0.1}, "In 5p": {"electrons_per_atom": 0.8, "centre_eV": null, "lower_mark_eV": null, "upper_mark_eV": -0.7}, "Cl 3p": {"electrons_per_atom": 5.6, "centre_eV": -2.41, "lower_mark_eV": -3.7, "upper_mark_eV": -1.3}}, "shares_within_0.3_eV_of_the_valence_band_top_percent": {"In 5s": 51, "Cl 3p": 41, "In 5p": 6, "Pb 6s": 1, "the rest": 2}, "shares_within_0.3_eV_of_the_conduction_band_bottom_percent": {"In 5p": 77, "Cl 3p": 10, "Pb 6p": 4, "In 5s": 1, "the rest": 7}, "shares_of_the_highest_filled_state_percent": {"In 5s": 55, "Cl 3p": 39, "In 5p": 4, "Pb 6p": 1, "the rest": 1}, "shares_of_the_lowest_empty_state_percent": {"In 5p": 78, "Cl 3p": 10, "Pb 6p": 5, "the rest": 8}}, "structure": {"cell": {"a": 3.963, "b": 17.501, "c": 14.811}, "sites": [["Na", "4a", 0, 0.0089, 0], ["Na", "4a", 0, 0.1693, 0.4206], ["Pb", "4a", 0, 0.2912, 0.6243], ["In", "4a", 0, 0.4235, 0.2465], ["Cl", "4a", 0, 0.1265, 0.6067], ["Cl", "4a", 0, 0.2111, 0.978], ["Cl", "4a", 0, 0.2344, 0.2575], ["Cl", "4a", 0, 0.4524, 0.6213], ["Cl", "4a", 0, 0.439, 0.8987]], "relaxed_in": "r²SCAN+rVV10", "starting_structure": "a calculated one from the Alexandria database"}, "ground_state": {"method": "r²SCAN+rVV10", "program": "our DFT code", "energy_above_hull_meV_per_atom": 93, "magnetic_order": "none"}, "notes_on_the_results": {"notes": ["Part of Pb 6p lies far down, among the s bands, which pull its lower mark down to −14.8 eV, and can pull its centre too, which comes out at −5.11 eV, so neither is given as a value.", "Part of In 5p lies far down, among the s bands, which pull its lower mark down to −14.8 eV, and can pull its centre too, which comes out at −4.34 eV, so neither is given as a value."]}, "run_times": {"this_property": ["Our DFT code, r²SCAN+rVV10 single point with density of states (18 atoms, 147 k-points, 784-point k-mesh for the density of states): 3.7 min on 16 vCPUs (Intel Xeon)."]}}